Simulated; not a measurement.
{"formula": "HoTaO4", "space_group": "C2/c", "property": "point defect", "of": {"defect": "Co on Ta's site"}, "method": {"name": "r²SCAN supercell at one k-point, searched from several starting structures in PBEsol, relaxed in VASP, given its energies by single points in our DFT code, corrected for its size, and set against HSE06's band edges", "program": "VASP 6.6.1 for the supercells' structures, with our DFT code for their energies, our DFT code for the band edges and the permittivity, our DFT code for the search for higher spins, and pydefect 0.10.1 for the correction", "known_error": "Twenty-nine levels of Ti to Cu, nearly all in tetrahedral semiconductors, were 0.2 eV from measured ones on average, but both in gaps of over 3.5 eV were 0.8 too high; formation energies were 0.5 eV off for Schottky and Frenkel pairs, nearly all in halides, and a like calculation of neutral oxygen vacancies was 0.8 eV off. All those tests but the oxygen vacancies' had VASP's energies for the supercells, and not our DFT code's. For those energies the cells weren't relaxed again in our DFT code, which would usually change the energies only slightly. A capture's relaxation and emission peak are more sensitive to that."}, "notes": ["Charges from +4 to −4 were calculated, in a supercell of 60 atoms whose images lie 9.8 Å apart. There, at one mean-value k-point, away from Γ, VASP relaxed 48 defect structures with PBEsol, and then, with r²SCAN, the best at each charge that the defect held. A relaxation stops, often at its first step in the second functional, once it is predicted to gain under 4 meV more in the first or 8 meV in the second, and that gain is counted. One that runs out of steps may have up to 50 meV left. The size correction (after Kumagai and Oba) uses a static permittivity of 13 to 29 by axis.", "Its structure at a charge of +3 isn't described here, and may differ by bonds that are broken or made. Only the nearest neighbours are listed, so longer bonds may be left out. In such a compound of Ta, HSE06's gap may be too wide as well as too narrow, and the levels' depths err with it. The edges' error also passes into the formation energies of charged states, and of those with a shallow or localised carrier.", "The remaining notes are on the crystal's structure and ground state.", "Ho is calculated as trivalent, with its 4f electrons held in the core, so their moment and levels are left out. Its PAW file is pslibrary's, regenerated with an added f projector that was set by agreement with VASP.", "The gap in r²SCAN is usually too narrow, but the 4f levels that are left out, above all Pr's and Tb's, can really lie inside a wide gap, and make the real one narrower still.", "The ground state's values with spin–orbit coupling are our DFT code's without it, plus the changes that VASP finds in r²SCAN, since our DFT code can't add it with our PAW files that hold 4f electrons in the core."], "caution": "Some of these results are doubtful; see the notes after them.", "values": {"host_band_gap_eV": 5.72, "stable_charges": null, "transition_levels": [{"charges": "+3/+2", "above_valence_band_eV": null, "below_conduction_band_eV": null}, {"charges": "+2/0", "above_valence_band_eV": 1.05, "below_conduction_band_eV": 4.66}, {"charges": "0/-1", "above_valence_band_eV": 1.39, "below_conduction_band_eV": 4.32}, {"charges": "-1/-2", "above_valence_band_eV": 2.47, "below_conduction_band_eV": 3.24}, {"charges": "-2/-3", "above_valence_band_eV": 3.65, "below_conduction_band_eV": 2.06}], "formation_energy_with_fermi_level_at_valence_band_top_eV": {"+3": null, "+2": 0.52, "0": 2.62, "-1": 4.02, "-2": 6.49, "-3": 10.14, "-4": 15.97}, "formation_energy_with_fermi_level_in_mid_gap_eV": 0.77, "growth_for_these_energies": {"favours_the_defect": "most", "chemical_potentials_from_elements_at_0_K_eV": {"Co": -1.72, "Ta": -8.87}, "in_equilibrium_with": ["O₂ gas at 1000 K and 1 bar", "solid Ho₃TaO₇ (structure by analogy)", "solid Co₃O₄ from the Materials Project"]}, "unpaired_electrons": {"+3": 5, "+2": 4, "0": null, "-1": 5, "-2": 4, "-3": 3}, "capture_of_a_carrier": {"charge_before": -1, "captures": "electron", "zero_phonon_line_eV": 3.25, "relaxation_energy_eV": 0.89, "mean_phonon_energy_meV": 69, "huang_rhys_factor": 12.9, "classical_barrier_to_nonradiative_capture_eV": 1.57, "emission_peak_if_radiative_eV": 2.36, "emission_width_at_300_K_eV": 0.62}}, "structure": {"cell": {"a": 6.963, "b": 10.901, "c": 5.048, "beta": 130.83}, "sites": [["Ho", "4e", 0, 0.1312, 0.25], ["Ta", "4e", 0, 0.6026, 0.25], ["O", "8f", 0.1587, 0.2894, 0.6604], ["O", "8f", 0.2442, 0.4687, 0.2133]], "relaxed_in": "r²SCAN", "starting_structure": "a calculated one from the Materials Project"}, "ground_state": {"method": "r²SCAN", "program": "our DFT code", "energy_above_hull_meV_per_atom": 0, "magnetic_order_without_4f_moments": "none"}, "notes_on_the_results": {"notes": ["Aligned by the mean electrostatic potential, HSE06's valence-band top lies 0.71 eV below r²SCAN's, and its conduction-band bottom 0.37 eV above r²SCAN's, whose gap is 4.64 eV with the supercell's settings. These values leave out spin–orbit coupling, which narrows the ground state's gap by 0.04 eV. The 4f electrons of Ho are held in the core, so any band edge, level or trapping that they would bring is left out. Unless it is said below, a deep level stays put while those edges move, so its depth changes by that edge's shift.", "The formation energies and levels are from single points in our DFT code with r²SCAN, at the same k-point, on the structures that VASP relaxed: the perfect cell's and the defect's at charges of +4, +3, +2, +1, 0, −1, −2, −3 and −4. The elements' energies are our DFT code's too, as the chemical potentials are. The structures, the spins, the orbitals that decide which states count and the relaxation that follows a capture are VASP's. So are r²SCAN's own gap and band edges above, and the energy by which the perfect crystal traps a carrier, which therefore compares only roughly with the energies here. Our DFT code holds the 4f electrons of Ho in the core too, with an f projector that was set by agreement with VASP.", "The level (+2/0) takes more than one electron at once, but the energy at a charge of +1 isn't settled, so a negative U isn't shown.", "At a charge of −2, with four unpaired electrons and 78% of the atoms' spin on one Co, it has 4 O at 1.82 to 2.00 Å, where Ta had 4 O at 1.86 to 1.94 Å. At a charge of −3, with three unpaired electrons and 90% of the atoms' spin on one Co, it has 4 O at 1.93 to 2.07 Å, where Ta had 4 O at 1.86 to 1.94 Å. At a charge of −1, with five unpaired electrons and 66% of the atoms' spin on one Co, it has 4 O at 1.77 to 1.91 Å, where Ta had 4 O at 1.86 to 1.94 Å. At a charge of 0, with four unpaired electrons and 63% of the atoms' spin on one Co, it has 5 O at 1.69 to 2.02 Å, where Ta had 4 O at 1.86 to 1.94 Å. At a charge of +2, with four unpaired electrons and 57% of the atoms' spin on one Co, it has 5 O at 1.72 to 1.96 Å, where Ta had 4 O at 1.86 to 1.94 Å (of which 1 O is now 2.64 Å away), and lies 0.9 Å off the site, and one O atom has moved 1.6 Å off its site, and two O have formed a bond of 1.32 Å.", "Where a closed shell's last filled and first empty orbitals lay close in energy and were at least partly localised, our DFT code relaxed it in r²SCAN both without spin and as a triplet. For the charge of +2, where they lay 0.52 eV apart, the triplet was then relaxed in VASP too, and there it lies 0.27 eV lower than the closed shell, and so takes its place. The same test on that triplet gave a quintet, which was then relaxed in VASP too, and there it lies 0.32 eV lower than the triplet, and so takes its place. No state with opposed spins and no net moment was sought.", "At a charge of −1 the defect can capture an electron from the conduction-band bottom, which frees 3.25 eV. The atoms then move, by 1.8 amu^½ Å in mass-weighted distance, and give 0.89 eV to phonons, so the emission peaks at 2.36 eV. Of that relaxation, 0.41 eV is the correction for the cell's size, mostly for the ions' polarisation beyond it. The motion and its forces are only those within the cell. By the forces that set off that motion, the phonons' mean energy is 69 meV, and so the Huang–Rhys factor is 13. That makes the band 0.58 eV wide at half its height in the cold, and 0.62 eV at 300 K. The two states' parabolas cross 1.6 eV up, which is the classical barrier to capture without light. Any error in HSE06's gap passes into these energies. Stiff modes rule the phonons' mean energy, so the Huang–Rhys factor is a lower bound. This isn't the light of a transition within Co's own d or f shells, which wasn't calculated. The electron is taken from its band's edge, though by this method it first traps itself in this crystal, by 0.63 eV, which would lower the zero-phonon line by as much. In our tests in GaN, this method's emission peaks were 0.15 to 0.9 eV too low.", "Where Co has a partly filled d or f shell, its levels are less sure, since r²SCAN misplaces such a shell. The spin isn't settled, since with two unpaired electrons the charge of 0 lies only about 0.03 eV higher than with four.", "This method gives each carrier all of its band edge's move from r²SCAN to HSE06, or none of it, though a carrier may really take a part. Carriers that several atoms near the defect share are given none, which may leave the calculated state too low at a charge of +4, +3, +2, +1, 0 and −1. Carriers in a wide orbital are given all of it, which raises the calculated state by 1.4 eV at a charge of +4, and may be too much. So the energy at a charge of +4, +3 or +1 turns on that, and isn't settled. That leaves the list of stable charges and the level (+3/+2) unsettled.", "These numbers aren't settled, and are only for information. The charges that came out stable are +3, +2, 0, −1, −2 and −3. With the Fermi level at the valence-band top, the formation energy came out at 1.93 eV at a charge of +4, −0.20 eV at +3 and 1.58 eV at +1. Counted from the valence-band top, the runs put the level (+3/+2) at 0.71 eV.", "O₂ is taken as no richer than at 1000 K and 1 bar, and all else is at 0 K. With the Fermi level less than 2.47 eV below the conduction-band bottom its energy is below zero, so it would form until it had pushed the Fermi level back.", "Another form of this crystal is 3 meV per atom lower, so this one may be unstable to a distortion that this supercell can't hold."]}, "run_times": {"this_property": ["Our DFT code, r²SCAN single point (12 atoms, 75 k-points): 6 s on 4 vCPUs (AMD EPYC 9R45).", "Our DFT code, r²SCAN single point, 10 runs (60 atoms, 1 k-point): from 10 s (charged cell) to 73 s (spin-polarised, charged cell) on 16 vCPUs (Intel Xeon), summing to 5.2 min.", "Our DFT code, HSE06 single point with band energies (12 atoms, 45 k-points, bands at 4 k-points): 52 s on 16 vCPUs (Intel Xeon).", "Our DFT code, r²SCAN single point with band energies (12 atoms, 147 k-points, bands at 4 k-points): 11 s on 4 vCPUs (Intel Xeon 6975P-C).", "Our DFT code, r²SCAN DFPT Γ-point phonons, permittivity and Born charges with their ground state (12 atoms, 75 k-points, 144-point k-mesh for the field's response in a reduced basis, 672-point k-mesh for the sum of the electric susceptibility): 11 min on 4 vCPUs (Intel Xeon 6975P-C).", "pydefect, finite-size charge corrections, 56 runs: 2 to 5 s each on 4 vCPUs (AMD EPYC), summing to 2.2 min.", "Our DFT code, r²SCAN relaxation of a supercell's atoms, to compare its spins, 4 runs (60 atoms, 1 k-point): from 91 s (3 steps) to 9.2 min (spin-polarised, 5 steps) on 4 vCPUs (Intel Xeon), summing to 20 min.", "Its runs, timed or not, include those on the perfect crystal, and any on an element, but not those behind its hull of competing phases."]}}